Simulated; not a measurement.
{"formula": "C4H4CaO6", "space_group": "C2/c", "property": "spin–orbit splittings at the band edges", "method": {"name": "r²SCAN with spin–orbit coupling", "program": "dft", "known_error": "In our tests on 11 semiconductors with no atom heavier than tellurium, r²SCAN's split-off energies were typically 5% under the measured ones (in Carrier and Wei, arXiv:cond-mat/0403409), while its gaps are usually too narrow, and its spin splittings have had only one test against measurement (Sakano et al., arXiv:1205.3005)."}, "notes": ["The bands, and so the gap, were made self-consistent with spin–orbit coupling, with no atom moved.", "The crystal has an inversion, which with time reversal keeps every level twofold, so no band's spins are split.", "Coordinates of k are in the reciprocal axes of the conventional cell.", "The remaining notes are on the crystal's structure and ground state.", "The gap in r²SCAN+rVV10 is typically 20 to 30% too narrow, by our tests."], "values": {"r²SCAN_gap_without_the_coupling_eV": 5.01, "r²SCAN_gap_with_the_coupling_eV": 5.01, "valence_top_at": "near k = (0, 0.5, 0)", "conduction_bottom_at": "Γ", "valence_spin_splitting_meV": 0, "valence_spin_splitting_coefficient_α_eV_Å": 0, "conduction_spin_splitting_meV": 0, "conduction_spin_splitting_coefficient_α_eV_Å": 0}, "structure": {"cell": {"a": 17.462, "b": 7.839, "c": 9.404, "beta": 121.6}, "sites": [["Ca", "8f", 0.1249, 0.2308, 0.2989], ["H", "8f", 0.0745, 0.4044, 0.8511], ["H", "8f", 0.1313, 0.1044, 0.9347], ["H", "8f", 0.1549, 0.4186, 0.6509], ["H", "8f", 0.2298, 0.2237, 0.8866], ["C", "8f", 0.0262, 0.305, 0.5317], ["C", "8f", 0.1146, 0.351, 0.6906], ["C", "8f", 0.1656, 0.1863, 0.7763], ["C", "8f", 0.1886, 0.088, 0.6638], ["O", "8f", 0.0329, 0.2305, 0.419], ["O", "8f", 0.0482, 0.3393, 0.9859], ["O", "8f", 0.1048, 0.4605, 0.7988], ["O", "8f", 0.1152, 0.0805, 0.8193], ["O", "8f", 0.1695, 0.0676, 0.1419], ["O", "8f", 0.2261, 0.1683, 0.5999]], "relaxed_in": "r²SCAN+rVV10", "starting_structure": "a measured one from the Crystallography Open Database"}, "ground_state": {"method": "r²SCAN+rVV10", "program": "dft", "energy_above_hull_meV_per_atom": 133, "magnetic_order": "none"}, "notes_on_the_results": {"notes": ["Without the coupling, neither edge is a threefold level that lies clear of the other bands, so no split-off energy is given."]}, "run_times": {"this_property": ["r²SCAN single point, 2 runs (60 atoms): 9 s (24 k-points) and 16 s (72 k-points) on 16 vCPUs (AMD EPYC).", "r²SCAN single point with band energies, 3 runs (60 atoms, 24 k-points): from 12 s (bands at 15 k-points) to 33 s (bands at 64 k-points) on 16 vCPUs (AMD EPYC), summing to 59 s.", "r²SCAN+SOC single point with band energies (60 atoms, 24 k-points, with a search for the band edges over many further k-points): 37 s on 16 vCPUs (AMD EPYC).", "Together these used 32 vCPU-minutes."]}}